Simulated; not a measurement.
{"formula": "RhCuSn4", "space_group": "I4/mcm", "property": "Mössbauer parameters", "of": {"nucleus": "119Sn"}, "method": {"name": "r²SCAN", "program": "dft", "known_error": "In our tests its isomer shifts missed 27 measured ones by 0.12 mm/s on average, and its splittings were typically a quarter off, and too large for tin(II)."}, "notes": ["The parameters are for atoms at rest. Velocities are for the γ ray of 23.87 keV. The splitting has the sign of eQVzz, for the excited level's tabulated quadrupole moment Q of −132 mb (Stone, IAEA, INDC(NDS)-0833, 2021).", "The isomer shift is against CaSnO₃ or SnO₂, from the density at the nucleus by a straight line that is fitted to the measured shifts of 27 sites. How well it ranks similar crystals hasn't been tested.", "Spin–orbit coupling is left out, which can move the gradients at and beside Sn. In our tests it moved some heavy elements' by next to nothing, and Bi's in Bi₂Se₃ by over half.", "The remaining notes are on the crystal's structure and ground state.", "r²SCAN puts grey tin, the reference for Sn, about 0.1 eV per atom too far below white tin, the metal (against the real difference in Mehl et al., arXiv:2010.07168). So a metal's formation energy can be about 0.1 eV too high for each Sn atom, as our fit to measured intermetallics also finds, with a wide scatter. That changes its energy above the hull only where elemental Sn is a competing phase."], "values": {"sites": {"Sn": {"isomer_shift_mm_per_s": 2.16, "quadrupole_splitting_mm_per_s": 0.47, "Vzz_1e21_V_per_m2": -5.15, "asymmetry": 0.79, "Vzz_axis": "at right angles to c"}}}, "structure": {"cell": {"a": 6.607, "c": 11.2}, "sites": [["Rh", "4a", 0, 0, 0.25], ["Cu", "4c", 0, 0, 0], ["Sn", "16l", 0.1596, 0.6596, 0.133]], "relaxed_in": "r²SCAN", "starting_structure": "a calculated one from the Alexandria database"}, "ground_state": {"method": "r²SCAN", "program": "dft", "energy_above_hull_meV_per_atom": 79, "magnetic_order": "none"}, "notes_on_the_results": {"notes": ["By Löwdin's projections, Sn's valence shell holds 1.49 s and 2.60 p electrons, of which the p orbital along the axis of Vzz holds 0.94 electrons, and the two across it 0.83 each on average. These counts move charge from anions to cations, so they compare only between sites with like neighbours, and to about 0.03 electron. In our tests an imbalance of under 0.2 electron followed the gradient poorly. In a few test crystals an s electron was worth about +3.6 mm/s of shift, and a p electron −0.4."]}, "run_times": {"this_property": ["r²SCAN single point with electric field gradients (12 atoms, 800 k-points): 26 s on 16 vCPUs (Intel Xeon).", "r²SCAN single point with electric field gradients (12 atoms, 432 k-points): 53 s on 4 vCPUs (Intel Xeon).", "r²SCAN single point (12 atoms, 432 k-points): 1.7 min on 4 vCPUs (Intel Xeon).", "Together these used 17 vCPU-minutes."]}}